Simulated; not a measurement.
{"formula": "Sr2Hf3S8", "space_group": "C2/m", "property": "infrared spectrum", "method": {"name": "r²SCAN+rVV10, from the harmonic vibrations at Γ and the Born charges, with the response to a field in r²SCAN", "program": "dft", "known_error": "In our tests of r²SCAN on 200 measured infrared and Raman lines of 41 crystals, half of the frequencies were within 1.6% and nine in ten within 7%, soft ones worst, but no intensity was compared with a measurement."}, "notes": ["By symmetry, the optical modes are 10Ag + 8Bg, seen in Raman spectra alone; and 7Au + 11Bu, seen in infrared spectra alone.", "Only a few kinds of bond are examined in naming a mode's motion, so it may also stretch others.", "The lines are at their harmonic, transverse frequencies. Stability away from Γ wasn't calculated. Intensities are areas, averaged over directions and for a mole of the formula as it's written. A relative one has the largest as 100, and is null where symmetry forbids the line. Brackets give the direction of the field that is absorbed. Only the main shares of the kinetic energy are given.", "The values leave out spin–orbit coupling.", "The remaining notes are on the crystal's structure and ground state.", "The gap in r²SCAN+rVV10 is typically 20 to 30% too narrow, by our tests."], "structure": {"cell": {"a": 14.247, "b": 7.526, "c": 6.453, "beta": 108.59}, "sites": [["Sr", "4i", 0.2624, 0, 0.8335], ["Hf", "2a", 0, 0, 0], ["Hf", "4h", 0, 0.2627, 0.5], ["S", "4i", 0.1033, 0, 0.402], ["S", "4i", 0.3878, 0, 0.5468], ["S", "8j", 0.1049, 0.2332, 0.8981]], "relaxed_in": "r²SCAN+rVV10", "starting_structure": "a calculated one from the Alexandria database"}, "values": {"infrared_active_lines": 18, "strongest_line_cm-1": 165, "its_intensity_km_per_mol": 2151, "total_intensity_km_per_mol": 6945, "highest_polar_longitudinal_frequency_cm-1": 363, "lines": [{"frequency_cm-1": 61, "symmetry": "Bg", "relative_intensity": null, "raman_active": true, "kinetic_energy": "Hf 86%"}, {"frequency_cm-1": 65, "symmetry": "Bu (⊥ b)", "relative_intensity": 0, "raman_active": false, "kinetic_energy": "Hf 81%"}, {"frequency_cm-1": 70, "symmetry": "Au (∥ b)", "relative_intensity": 0, "raman_active": false, "kinetic_energy": "Hf 54%, Sr 35%"}, {"frequency_cm-1": 80, "symmetry": "Bg", "relative_intensity": null, "raman_active": true, "kinetic_energy": "Hf 64%, Sr 25%"}, {"frequency_cm-1": 96, "symmetry": "Bu (⊥ b)", "relative_intensity": 6, "raman_active": false, "kinetic_energy": "Sr 47%, Hf 32%, S 20%"}, {"frequency_cm-1": 98, "symmetry": "Ag", "relative_intensity": null, "raman_active": true, "kinetic_energy": "Sr 76%, S 17%"}, {"frequency_cm-1": 107, "symmetry": "Au (∥ b)", "relative_intensity": 3, "raman_active": false, "kinetic_energy": "Hf 60%, Sr 29%"}, {"frequency_cm-1": 111, "symmetry": "Ag", "relative_intensity": null, "raman_active": true, "kinetic_energy": "Sr 67%, S 27%"}, {"frequency_cm-1": 120, "symmetry": "Bu (⊥ b)", "relative_intensity": 11, "raman_active": false, "kinetic_energy": "Hf 57%, Sr 23%, S 21%"}, {"frequency_cm-1": 124, "symmetry": "Ag", "relative_intensity": null, "raman_active": true, "kinetic_energy": "S 64%, Sr 31%"}, {"frequency_cm-1": 127, "symmetry": "Bu (⊥ b)", "relative_intensity": 24, "raman_active": false, "kinetic_energy": "S 51%, Hf 26%, Sr 23%"}, {"frequency_cm-1": 135, "symmetry": "Bg", "relative_intensity": null, "raman_active": true, "kinetic_energy": "Sr 46%, Hf 33%, S 20%"}, {"frequency_cm-1": 157, "symmetry": "Ag", "relative_intensity": null, "raman_active": true, "kinetic_energy": "Hf 73%"}, {"frequency_cm-1": 165, "symmetry": "Au (∥ b)", "relative_intensity": 100, "raman_active": false, "kinetic_energy": "S 79%, Hf 20%", "motion": "stretches Hf–S"}, {"frequency_cm-1": 168, "symmetry": "Bg", "relative_intensity": null, "raman_active": true, "kinetic_energy": "S 77%, Sr 21%"}, {"frequency_cm-1": 172, "symmetry": "Bu (⊥ b)", "relative_intensity": 14, "raman_active": false, "kinetic_energy": "Sr 47%, Hf 29%, S 24%"}, {"frequency_cm-1": 183, "symmetry": "Bu (⊥ b)", "relative_intensity": 26, "raman_active": false, "kinetic_energy": "S 81%"}, {"frequency_cm-1": 189, "symmetry": "Au (∥ b)", "relative_intensity": 4, "raman_active": false, "kinetic_energy": "S 86%"}, {"frequency_cm-1": 204, "symmetry": "Bu (⊥ b)", "relative_intensity": 24, "raman_active": false, "kinetic_energy": "S 80%, Hf 15%", "motion": "stretches Hf–S"}, {"frequency_cm-1": 214, "symmetry": "Bg", "relative_intensity": null, "raman_active": true, "kinetic_energy": "S 99%", "motion": "stretches Hf–S"}, {"frequency_cm-1": 221, "symmetry": "Ag", "relative_intensity": null, "raman_active": true, "kinetic_energy": "S 90%"}, {"frequency_cm-1": 242, "symmetry": "Ag", "relative_intensity": null, "raman_active": true, "kinetic_energy": "S 97%", "motion": "stretches Hf–S"}, {"frequency_cm-1": 248, "symmetry": "Bg", "relative_intensity": null, "raman_active": true, "kinetic_energy": "S 94%", "motion": "stretches Hf–S"}, {"frequency_cm-1": 250, "symmetry": "Au (∥ b)", "relative_intensity": 11, "raman_active": false, "kinetic_energy": "S 98%", "motion": "stretches Hf–S"}, {"frequency_cm-1": 257, "symmetry": "Bu (⊥ b)", "relative_intensity": 42, "raman_active": false, "kinetic_energy": "S 90%", "motion": "stretches Hf–S"}, {"frequency_cm-1": 260, "symmetry": "Bg", "relative_intensity": null, "raman_active": true, "kinetic_energy": "S 94%", "motion": "stretches Hf–S"}, {"frequency_cm-1": 292, "symmetry": "Bu (⊥ b)", "relative_intensity": 17, "raman_active": false, "kinetic_energy": "S 87%", "motion": "stretches Hf–S"}, {"frequency_cm-1": 292, "symmetry": "Au (∥ b)", "relative_intensity": 8, "raman_active": false, "kinetic_energy": "S 91%", "motion": "stretches Hf–S"}, {"frequency_cm-1": 295, "symmetry": "Ag", "relative_intensity": null, "raman_active": true, "kinetic_energy": "S 96%", "motion": "stretches Hf–S"}, {"frequency_cm-1": 311, "symmetry": "Bg", "relative_intensity": null, "raman_active": true, "kinetic_energy": "S 97%", "motion": "stretches Hf–S"}, {"frequency_cm-1": 312, "symmetry": "Ag", "relative_intensity": null, "raman_active": true, "kinetic_energy": "S 97%", "motion": "stretches Hf–S"}, {"frequency_cm-1": 316, "symmetry": "Bu (⊥ b)", "relative_intensity": 17, "raman_active": false, "kinetic_energy": "S 87%", "motion": "stretches Hf–S"}, {"frequency_cm-1": 327, "symmetry": "Au (∥ b)", "relative_intensity": 4, "raman_active": false, "kinetic_energy": "S 98%", "motion": "stretches Hf–S"}, {"frequency_cm-1": 328, "symmetry": "Bu (⊥ b)", "relative_intensity": 10, "raman_active": false, "kinetic_energy": "S 95%", "motion": "stretches Hf–S"}, {"frequency_cm-1": 354, "symmetry": "Ag", "relative_intensity": null, "raman_active": true, "kinetic_energy": "S 98%", "motion": "stretches Hf–S"}, {"frequency_cm-1": 363, "symmetry": "Ag", "relative_intensity": null, "raman_active": true, "kinetic_energy": "S 100%", "motion": "stretches Hf–S"}]}, "ground_state": {"method": "r²SCAN+rVV10", "program": "dft", "energy_above_hull_meV_per_atom": 33, "magnetic_order": "none"}, "notes_on_the_results": {"notes": ["The Born charges, as means over directions and each element's atoms, are 2.70 for Sr, 4.81 for Hf and −2.48 for S. A line's dipole needn't follow from the mean Born charges, since their principal values run from 2.13 to 3.82 for Sr, from 2.40 to 7.94 for Hf and from −3.94 to −0.99 for S."]}, "run_times": {"this_property": ["r²SCAN+rVV10 finite-difference Γ-point phonons with their ground state (13 atoms, 48 k-points): 94 s on 16 vCPUs (AMD EPYC).", "r²SCAN DFPT permittivity and Born charges with their ground state (13 atoms, 48 k-points, further k-points of its own for the field's response): 29 s on 16 vCPUs (AMD EPYC).", "Together these used 33 vCPU-minutes."]}}